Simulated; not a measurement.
{"formula": "GaV4S8", "space_group": "F-43m", "property": "the elastic constants, and the bulk, shear and Young's moduli", "method": {"name": "small strains, starting from the crystal as relaxed in rev-vdW-DF2", "program": "VASP 6.6.1", "run_in": "rev-vdW-DF2", "as_run": ["VASP strained the relaxed crystal, in rev-vdW-DF2."], "in_general": "The cell is strained slightly along each independent direction, its atoms are relaxed, and the elastic constants are read from the stresses, in the ground state's own method and magnetic order. The moduli are Hill's means for a dense polycrystal at 0 K. They say how a perfect crystal gives at first, and nothing of when it yields or breaks. Our DFT code, VASP or ABINIT gives the forces and stresses, and our own scripts fit the constants to them. Outside our DFT code they also relax the atoms, and they correct VASP's stress for its cutoff.", "caveats": ["The ground state's runs didn't search the filling of the open d or f shell, so a state of lower energy, perhaps with a gap, may have been missed."]}, "notes": ["VASP strained the relaxed crystal, in rev-vdW-DF2."], "caution": "Some of these results are doubtful; see the notes after them.", "structure": {"cell": {"a": 9.6}, "sites": [["Ga", "4a", 0, 0, 0], ["V", "16e", 0.3961, 0.3961, 0.3961], ["S", "16e", 0.1372, 0.1372, 0.1372], ["S", "16e", 0.6301, 0.6301, 0.6301]], "relaxed_in": "rev-vdW-DF2", "starting_structure": "a measured one from the Crystallography Open Database"}, "values": {"bulk_modulus_in_GPa": null, "shear_modulus_in_GPa": null, "Young's_modulus_in_GPa": null}, "notes_on_the_results": {"notes": ["Stiffness: no reliable result. A strained cell lies 2.8 meV per atom lower than it would if its stress were linear in the strain, so the stresses give no reliable elastic constants. That can happen where a strain lets an open shell's orbitals or spins settle into another state, or where the crystal is near an instability.", "A linear fit to the stresses all the same gives, in GPa, C₁₁ = 137, C₁₂ = 56.1, C₄₄ = 38.2 (atoms relaxed under strains of about 2%). Hill's mean of those gives a bulk modulus of 83.0 GPa and a shear modulus of 39.0 GPa. These numbers may be far off, and don't count as results."]}, "run_times": {"this_calculation": ["The learned potential PET-OMat, finite-difference Hessian to precondition DFT's relaxation, 3 runs (13 atoms): 17 to 18 s each on 4 vCPUs (AMD EPYC), summing to 52 s.", "VASP, rev-vdW-DF2 relaxation in a fixed cell for the elastic constants, 3 runs (13 atoms, 9×9×9 k-mesh, spin-polarised): from 4.2 min (2 steps) to 72 min (7 steps) on 16 vCPUs (AMD EPYC), summing to 2.3 h.", "Together these used 37 vCPU-hours."]}}